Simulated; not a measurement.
{"formula": "CoTi2O5", "space_group": "C2/c", "property": "orbital make-up of the electronic states", "method": {"name": "r²SCAN+U (U = 2.3 eV on Co and 1.4 eV on Ti), with Löwdin's projections of the states", "program": "our DFT code", "known_error": "In our tests on eleven compounds of Cr to Ni, VASP's U, which acts on other orbitals than our DFT code's, gave the d states 1 to 9 points more of the valence edge, in one made the lowest empty state another band's, and moved the d states' centre up by up to 0.4 eV and the anion's p down by up to 0.6 in the five where those were compared, while another choice of orbitals often changes a share by 10 to 60% of itself."}, "notes": ["Our DFT code projects the states on free atoms' orbitals, made orthogonal by Löwdin's method, and our own script averages over energy, so counts and shares are approximate.", "A shell's centre is the mean energy of the middle 80% of its filled states, over all its element's atoms, and its marks are the means around their 10% and 90% points. Its count includes its share of the bonds, so a formally empty shell has one too.", "What a shell has below the lowest energy that is counted, as in the 2s bands of N, O and F, is left out, so its count can be short.", "Energies are from the valence-band top, and states are counted down to −12 eV. A shell may have gaps between its marks, so its centre is a mean and needn't be a level. Weight in a distant band can pull a mark far out, and the centre too.", "The U lowers the filled states of the shell that it acts on and raises the empty ones, so these figures depend on its size.", "The shares of the highest filled and the lowest empty state are means over any states that are degenerate with them. Those within 0.3 eV can differ, since a flatter band nearby can outweigh that state.", "The rest of the states lies in shells that aren't named, such as most elements' outer s, or in no orbital, as between the atoms. Most metals' empty p shells aren't projected on, so their neighbours' counts and shares take in part of that weight.", "The remaining notes are on the crystal's structure and ground state.", "In our tests on oxides, the gap in r²SCAN with a U missed measured ones by 0.5 eV on average, and was about as often too wide as too narrow.", "r²SCAN+U can choose the wrong magnetic order, or give one to a crystal that really has none."], "caution": "The crystal's structure or ground state is in some doubt; see the notes after the results.", "values": {"filled_shells": {"Co 3d": {"electrons_per_atom": 7.2, "centre_eV": -2.77, "lower_mark_eV": -5.5, "upper_mark_eV": -0.5}, "Ti 3d": {"electrons_per_atom": 1.9, "centre_eV": -4.2, "lower_mark_eV": -5.7, "upper_mark_eV": -1.9}, "O 2p": {"electrons_per_atom": 5.0, "centre_eV": -3.51, "lower_mark_eV": -5.5, "upper_mark_eV": -1.4}}, "shares_within_0.3_eV_of_the_valence_band_top_percent": {"Co 3d": 47, "O 2p": 47, "Ti 3d": 4, "the rest": 2}, "shares_within_0.3_eV_of_the_conduction_band_bottom_percent": {"Ti 3d": 89, "O 2p": 6, "Co 3d": 3, "the rest": 2}, "shares_of_the_highest_filled_state_percent": {"O 2p": 51, "Co 3d": 44, "Ti 3d": 2, "the rest": 3}, "shares_of_the_lowest_empty_state_percent": {"Ti 3d": 87, "O 2p": 7, "Co 3d": 3, "the rest": 3}}, "structure": {"cell": {"a": 10.023, "b": 5.147, "c": 7.046, "beta": 110.52}, "sites": [["Co", "4a", 0, 0, 0], ["Ti", "8f", 0.1333, 0.4846, 0.2182], ["O", "4e", 0, 0.2163, 0.25], ["O", "8f", 0.086, 0.3569, 0.944], ["O", "8f", 0.1946, 0.1735, 0.6656]], "relaxed_in": "r²SCAN+U (U = 2.3 eV on Co and 1.4 eV on Ti)", "starting_structure": "a calculated one from the Open Quantum Materials Database"}, "ground_state": {"method": "r²SCAN+U", "program": "our DFT code", "energy_above_hull_meV_per_atom": 25, "magnetic_order": "antiferromagnetic"}, "notes_on_the_results": {"notes": ["The remaining notes are on the crystal's structure and ground state.", "The crystal lies 25 meV per atom above another structure of this formula, one from the Materials Project in space group Cmcm.", "The electrons with a U may settle in several states, and this is the lowest that a search found in this cell."]}, "run_times": {"this_property": ["Our DFT code, r²SCAN+U single point with density of states (32 atoms, 60 k-points, 594-point k-mesh for the density of states, spin-polarised): 4.5 min on 16 vCPUs (AMD EPYC)."]}}